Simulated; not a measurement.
{"formula": "Sn5GeSb4", "space_group": "I4/mmm", "property": "electric field gradients and quadrupole couplings", "method": {"name": "r²SCAN+rVV10", "program": "dft", "known_error": "In our tests on 74 crystals, 83 quadrupole couplings of various elements lay typically 10% from the measured ones, and within 25% four times in five, though small ones can be far off."}, "notes": ["Spin–orbit coupling is left out, which can move the gradients at and beside Sn and Sb. In our tests it moved some heavy elements' by next to nothing, and Bi's in Bi₂Se₃ by over half."], "caution": "Some of these results are doubtful; see the notes after them.", "values": {"sites": null}, "structure": {"cell": {"a": 4.27, "c": 30.15}, "sites": [["Sn", "2a", 0, 0, 0], ["Sn", "4e", 0, 0, 0.2012], ["Sn", "4e", 0, 0, 0.4054], ["Ge", "2b", 0, 0, 0.5], ["Sb", "4e", 0, 0, 0.1005], ["Sb", "4e", 0, 0, 0.3021]], "relaxed_in": "r²SCAN+rVV10", "starting_structure": "a calculated one from the Alexandria database"}, "ground_state": {"method": "r²SCAN+rVV10", "program": "dft", "energy_above_hull_meV_per_atom": 70, "magnetic_order": "none"}, "notes_on_the_results": {"notes": ["The gradients are for atoms at rest. Vzz is the tensor's principal value of largest size, in 10²¹ V/m², and η its asymmetry. C_Q is the size of eQVzz/h, for ¹²¹Sb, which has spin 5/2 and Q = −543 mb (Stone, IAEA, INDC(NDS)-0833, 2021). A site's number counts its element's sites in the structure's order. None is given as a value, since a gradient at Sb didn't settle.", "The gradient at Sb1 didn't settle, since its Vzz of about +0.18 changes by 0.06 on a coarser mesh of k-points.", "At Sb2, Vzz = +0.76 along c (towards a neighbouring Sn) and η = 0, so ¹²¹Sb has C_Q = 10.0 MHz and its highest NQR line at 3.00 MHz. A coarser mesh of k-points changes it by 9%.", "By Löwdin's projections, Sb2's p orbital along the axis of Vzz holds 1.12 electrons, and the two across it 1.11 each on average. These counts move charge from anions to cations, so they compare only between sites with like neighbours, and to about 0.03 electron. In our tests an imbalance of under 0.2 electron followed the gradient poorly.", "Vzz at other sites: Sn1 +1.80, Sn2 −0.26, Sn3 −1.53, Ge −3.38. Vzz at Sn2 is unsure, since it changes much with the k-points.", "At another element's site that isn't called unsure, a coarser mesh of k-points may change the gradient by up to a quarter, or by 0.04 × 10²¹ V/m² where it is small."]}, "run_times": {"this_property": ["r²SCAN+rVV10 single point with electric field gradients, 2 runs (10 atoms): 10 s (675 k-points) and 19 s (1,600 k-points) on 16 vCPUs (AMD EPYC).", "r²SCAN+rVV10 single point (10 atoms, 324 k-points): 42 s on 4 vCPUs (Intel Xeon).", "Together these used 11 vCPU-minutes."]}}